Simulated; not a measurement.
{"subject": "A step of wet etching: the Si–N bond of SiF₃–NHSi(CH₃)₃, attacked in water by water, with 3 further water molecules", "context": "The cluster is a free molecule that stands for one site of SiCN, with no lattice to hold it. The etchant is met in rinses and every aqueous bath. Clusters and etchants are crossed systematically, so this needn't be a workable etch, and one step's rate isn't a film's etch rate.", "cluster_smiles": "C[Si](C)(C)[NH:2][Si:1](F)(F)F", "etchant_smiles": "[OH2:3]", "numbered_atoms": "1 is the centre, 2 leaves it, and 3 or an atom like it attacks. Protons on N, O, S and halogens are free to move, so the names are of the starting forms.", "total_charge": 0, "method": {"search": "A learned potential (OrbMol-v2), with a correction for the solvent that we fitted to DFT, searched at random for the complexes, intermediates and saddles, with protons passing directly or by way of the other molecules. It kept only paths on which the named etchant breaks the named bond, though a water may bind the centre too, and which leave the cluster's other bonds whole. So an attack by another of the molecules, on another bond or on a capping group may be faster. Most of that search ran on a quicker network that we taught to copy the potential, which then refined the lowest. All structures are closed shells, so no path by way of radicals, or of the solid's own electrons and holes, was searched.", "structures_and_vibrations": "B3LYP-D4 in PySCF, in a C-PCM continuum of water with SMD's radii (but at least 2 Å for metals), then converged the lowest candidates, followed each saddle downhill to both its ends by relaxations in short steps, and gave the vibrations, by differences of its forces. Its basis is def2-SVP on H to F, and def2-TZVP on heavier atoms without the main groups' f functions, with diffuse functions on N, chalcogens and halogens. Every structure, vibration and energy here is from DFT or beyond. ", "energies": "Final energies are single points by PySCF, in the def2-TZVPD basis with density fitting, in SMD's continuum of water at 25 °C, with SMD18's radii for Br and I and at least 2 Å for each metal. Elements past Kr have def2's scalar-relativistic core potentials, and there is no other relativity, no spin–orbit coupling and no counterpoise correction. The second continuum is C-PCM, with 1.2 times the van der Waals radii (1.32 Å for H, and at least 2.4 Å for metals) and no surface tensions. The values in a vacuum are on the same structures. There most ions with two or more negative charges don't bind their last electrons, which only the basis holds in. CCSD(T) is a composite estimate of its basis limit in a vacuum, with ωB97M-V's solvation energy added: Hartree–Fock in quadruple zeta, MP2's correlation extrapolated from triple and quadruple zeta (both by PySCF), and Psi4's DLPNO-CCSD(T) less its local MP2 in triple zeta, with its normal cut-offs, but for a tight one on pairs and looser ones on triples. The bases are jun-cc-pV(n+d)Z for H, B to F and Al to Cl, cc-pwCVnZ for the d block, and aug-cc-pwCVnZ less its highest diffuse shell for the heavier p block, with core potentials from Cu on. The d block's outer cores and the heavier p block's d shells are correlated, and other cores are frozen. On 14 small reactions of ours, the local approximation was 0.014 eV (0.6% of their mean size) from canonical CCSD(T) on average, and at most 0.04 eV (3%), and bound every complex a little too weakly.", "charges_and_bond_orders": "Charges, Wiberg's bond orders (both in intrinsic atomic orbitals) and frontier levels are ωB97M-V's in SMD. Atoms are numbered by their lines in that point's own structure, and angles are in degrees.", "free_energies": "A free energy adds to each method's energy the zero-point and thermal terms of a rigid rotor and harmonic oscillator, with Grimme's free-rotor entropy for soft modes, at 1 mol/L. Each state is the lowest arrangement that was found for it, with no symmetry number or entropy of conformers, so values are for one bond. Changes of conformer and of hydrogen bonds, the moves of protons away from an intermediate's centre or within the reactants' and products' complexes, and a metal's uptake of water are all taken to be fast.", "barriers_and_rates": "The barrier is the largest rise in free energy along the path, from the separate reactants, their complex, or any intermediate that is reached before that rise's top. B3LYP-D4, with estimated thermal terms, judges which minima off the path are so reached. But where such a minimum seemed deep enough to raise the barrier, and its way in lay within about 30 kJ/mol of that top, ωB97M-V at 25 °C settles it for all methods. Every method's barrier is along the path that is lowest by ωB97M-V, which needn't be its own lowest. Rates are Eyring's, with no tunnelling or recrossing. The continuum is that of pure water at 25 °C at every temperature, which is a rough stand-in for a hot or concentrated bath, and its own entropy is counted in the energy. Bringing molecules together costs a gas's entropy here, so a barrier from the separate reactants probably grows too fast with temperature, by roughly 15 kJ/mol in 100 K, and these rates give no reliable activation energy."}, "known_errors": "These calculations missed their check against measurements, in every method. On 31 measured rates of molecules in water, ωB97M-V's barriers are 13 kJ/mol (17%) off on average, which is over a hundredfold in rate. It orders 49 of 53 clearly different pairs of molecules' rates rightly, but its differences are about as far off as the measured ones are large. Against 19 etch rates of Si, Ge and their compounds, each taken as one site's barrier, it's 27 kJ/mol (30%) off, and orders only 16 of 21 clear pairs rightly, so it doesn't predict selectivities. Its 22 activation energies are 30 kJ/mol (51%) too low on average. No molecule tested an oxidation, fluoride's attack on Si, or any bond of Si or Ge but Si–O, and nothing tested HfO₂, ZrO₂, a low-k film or any III–V compound but AlN. For Si–N bonds, ωB97M-V's barriers are 38 kJ/mol (40%) too low on average against six etch rates of silicon nitride, and they wrongly make it faster than silica in dilute HF. In our own tests, three new searches in place of the one, with an earlier and less thorough way of following them up, moved 102 barriers by 4 kJ/mol (6%) on average, 13 of them by over 10, and by at most 26. Converging and vibrating the structures again in a triple-zeta basis on every atom moved 21 smaller cases' barriers by 1.2 kJ/mol (1.4%) on average, and by at most 4. The forces leave out the grid's response. Adding it, on a finer grid, moved 34 structures' free energies by 0.3 kJ/mol on average (0.4% of a typical barrier), and by at most 3.", "separate_reactants": {"about": "The zero of every level is the cluster alone at 1 mol/L, and the etchant together with its waters at 13.8 mol/L, which is pure water's 55.3 shared among such clusters, each in the continuum.", "cluster": {"centre": "Si6", "centre's_charge": 2.07, "centre's_neighbours": [{"atoms": "Si6–N5", "group": "NH(Si), which leaves", "length_ang": 1.658, "bond_order": 0.89, "charge": -1.21, "hydrogen_bonds_accepted": 0}, {"atoms": "Si6–F7", "group": "F", "length_ang": 1.595, "bond_order": 0.66, "charge": -0.57, "hydrogen_bonds_accepted": 0, "angle_from_the_leaving_atom": 111}, {"atoms": "Si6–F8", "group": "F", "length_ang": 1.598, "bond_order": 0.64, "charge": -0.58, "hydrogen_bonds_accepted": 0, "angle_from_the_leaving_atom": 115}, {"atoms": "Si6–F9", "group": "F", "length_ang": 1.598, "bond_order": 0.64, "charge": -0.58, "hydrogen_bonds_accepted": 0, "angle_from_the_leaving_atom": 115}], "highest_filled_eV": -10.01, "lowest_empty_eV": 0.775}, "etchant_with_its_waters": {"molecules": "4 H₂O", "highest_filled_eV": -11.552}}, "mechanism": "associative: the centre takes a new group, and the bond breaks afterwards", "lowest_path_found": [{"point": "the reactants' complex", "molecules": "Si₂C₃H₁₀NF₃ + 4 H₂O", "free_energy_at_25_C_kJ_per_mol": {"ωB97M-V": 22.6, "PBE0-D3(BJ)": 20.9, "r²SCAN-D4": 19.7, "LC-ωPBE-D3(BJ)": 24.3, "ωB97M-V in C-PCM": 28.8}, "energy_without_thermal_terms_by_ωB97M-V_kJ_per_mol": -24.6, "centre": "Si6", "centre's_charge": 2.06, "centre's_neighbours": [{"atoms": "Si6–N5", "group": "NH(Si), which leaves", "length_ang": 1.652, "bond_order": 0.91, "charge": -1.21, "hydrogen_bonds_accepted": 0}, {"atoms": "Si6–F7", "group": "F", "length_ang": 1.595, "bond_order": 0.65, "charge": -0.57, "hydrogen_bonds_accepted": 0, "angle_from_the_leaving_atom": 113}, {"atoms": "Si6–F8", "group": "F", "length_ang": 1.598, "bond_order": 0.65, "charge": -0.57, "hydrogen_bonds_accepted": 0, "angle_from_the_leaving_atom": 113}, {"atoms": "Si6–F9", "group": "F", "length_ang": 1.603, "bond_order": 0.63, "charge": -0.57, "hydrogen_bonds_accepted": 0, "angle_from_the_leaving_atom": 116}], "imaginary_modes_counted_as_real_per_cm": ["26i"]}, {"point": "saddle 1", "what": "Between the two ends of its descents, Si6–O13 forms.", "unstable_mode_per_cm": "141i", "that_mode_mostly_changes": ["Si6–O13"], "free_energy_at_25_C_kJ_per_mol": {"ωB97M-V": 26.2, "PBE0-D3(BJ)": 30.4, "r²SCAN-D4": 25.2, "LC-ωPBE-D3(BJ)": 29.8, "ωB97M-V in C-PCM": 35.1}, "energy_without_thermal_terms_by_ωB97M-V_kJ_per_mol": -28.7, "centre": "Si6", "centre's_charge": 2.0, "centre's_neighbours": [{"atoms": "Si6–N5", "group": "NH(Si), which leaves", "length_ang": 1.676, "bond_order": 0.87, "charge": -1.18, "hydrogen_bonds_accepted": 0}, {"atoms": "Si6–F7", "group": "F", "length_ang": 1.634, "bond_order": 0.58, "charge": -0.6, "hydrogen_bonds_accepted": 0, "angle_from_the_leaving_atom": 101}, {"atoms": "Si6–F8", "group": "F", "length_ang": 1.611, "bond_order": 0.62, "charge": -0.58, "hydrogen_bonds_accepted": 0, "angle_from_the_leaving_atom": 122}, {"atoms": "Si6–F9", "group": "F", "length_ang": 1.612, "bond_order": 0.62, "charge": -0.58, "hydrogen_bonds_accepted": 0, "angle_from_the_leaving_atom": 122}, {"atoms": "Si6–O13", "group": "OH₂", "length_ang": 2.288, "bond_order": 0.22, "charge": -0.71, "hydrogen_bonds_accepted": 1, "angle_from_the_leaving_atom": 84}]}, {"point": "intermediate 1", "what": "an adduct", "molecules": "Si₂C₃H₁₂NOF₃ + 3 H₂O", "free_energy_at_25_C_kJ_per_mol": {"ωB97M-V": 15.4, "PBE0-D3(BJ)": 16.7, "r²SCAN-D4": 12.1, "LC-ωPBE-D3(BJ)": 13.8, "ωB97M-V in C-PCM": 21.1}, "energy_without_thermal_terms_by_ωB97M-V_kJ_per_mol": -37.4, "centre": "Si6", "centre's_charge": 1.97, "centre's_neighbours": [{"atoms": "Si6–N5", "group": "NH(Si), which leaves", "length_ang": 1.712, "bond_order": 0.79, "charge": -1.17, "hydrogen_bonds_accepted": 1}, {"atoms": "Si6–F7", "group": "F", "length_ang": 1.673, "bond_order": 0.54, "charge": -0.62, "hydrogen_bonds_accepted": 0, "angle_from_the_leaving_atom": 95}, {"atoms": "Si6–F8", "group": "F", "length_ang": 1.634, "bond_order": 0.6, "charge": -0.6, "hydrogen_bonds_accepted": 0, "angle_from_the_leaving_atom": 122}, {"atoms": "Si6–F9", "group": "F", "length_ang": 1.633, "bond_order": 0.6, "charge": -0.6, "hydrogen_bonds_accepted": 0, "angle_from_the_leaving_atom": 122}, {"atoms": "Si6–O13", "group": "OH₂", "length_ang": 1.891, "bond_order": 0.41, "charge": -0.72, "hydrogen_bonds_accepted": 0, "angle_from_the_leaving_atom": 92}], "imaginary_modes_counted_as_real_per_cm": ["64i"]}, {"point": "saddle 2", "what": "Between the two ends of its descents, H29 moves from O12 to O13.", "unstable_mode_per_cm": "281i", "that_mode_mostly_changes": ["O12–H29", "O13–H29"], "free_energy_at_25_C_kJ_per_mol": {"ωB97M-V": 25.2, "PBE0-D3(BJ)": 22.8, "r²SCAN-D4": 14.0, "LC-ωPBE-D3(BJ)": 21.3, "ωB97M-V in C-PCM": 36.0}, "energy_without_thermal_terms_by_ωB97M-V_kJ_per_mol": -25.3, "note": "By ωB97M-V, with the thermal terms, it lies under a neighbouring minimum, and so is no barrier from that side.", "centre": "Si6", "centre's_charge": 1.96, "centre's_neighbours": [{"atoms": "Si6–N5", "group": "NH(Si), which leaves", "length_ang": 1.728, "bond_order": 0.76, "charge": -1.17, "hydrogen_bonds_accepted": 1}, {"atoms": "Si6–F7", "group": "F", "length_ang": 1.646, "bond_order": 0.59, "charge": -0.6, "hydrogen_bonds_accepted": 0, "angle_from_the_leaving_atom": 123}, {"atoms": "Si6–F8", "group": "F", "length_ang": 1.705, "bond_order": 0.5, "charge": -0.66, "hydrogen_bonds_accepted": 0, "angle_from_the_leaving_atom": 92}, {"atoms": "Si6–F9", "group": "F", "length_ang": 1.709, "bond_order": 0.49, "charge": -0.64, "hydrogen_bonds_accepted": 0, "angle_from_the_leaving_atom": 93}, {"atoms": "Si6–O12", "group": "OH", "length_ang": 1.715, "bond_order": 0.61, "charge": -0.81, "hydrogen_bonds_accepted": 1, "angle_from_the_leaving_atom": 121}], "other_changing_bonds": [{"atoms": "O12–H29", "length_ang": 1.278, "bond_order": 0.35}, {"atoms": "O13–H29", "length_ang": 1.148, "bond_order": 0.48}]}, {"point": "intermediate 2", "what": "an adduct", "molecules": "Si₂C₃H₁₁NOF₃⁻ + H₃O⁺ + 2 H₂O", "free_energy_at_25_C_kJ_per_mol": {"ωB97M-V": 25.8, "PBE0-D3(BJ)": 22.2, "r²SCAN-D4": 14.6, "LC-ωPBE-D3(BJ)": 22.0, "ωB97M-V in C-PCM": 37.2}, "energy_without_thermal_terms_by_ωB97M-V_kJ_per_mol": -38.1, "centre": "Si6", "centre's_charge": 1.95, "centre's_neighbours": [{"atoms": "Si6–N5", "group": "NH(Si), which leaves", "length_ang": 1.754, "bond_order": 0.7, "charge": -1.14, "hydrogen_bonds_accepted": 1}, {"atoms": "Si6–F7", "group": "F", "length_ang": 1.64, "bond_order": 0.6, "charge": -0.6, "hydrogen_bonds_accepted": 0, "angle_from_the_leaving_atom": 120}, {"atoms": "Si6–F8", "group": "F", "length_ang": 1.751, "bond_order": 0.46, "charge": -0.63, "hydrogen_bonds_accepted": 1, "angle_from_the_leaving_atom": 90}, {"atoms": "Si6–F9", "group": "F", "length_ang": 1.689, "bond_order": 0.5, "charge": -0.64, "hydrogen_bonds_accepted": 0, "angle_from_the_leaving_atom": 92}, {"atoms": "Si6–O13", "group": "OH", "length_ang": 1.684, "bond_order": 0.69, "charge": -0.88, "hydrogen_bonds_accepted": 1, "angle_from_the_leaving_atom": 122}]}, {"point": "saddle 3", "what": "Between the two ends of its descents, H28 moves from O11 to N5.", "unstable_mode_per_cm": "543i", "that_mode_mostly_changes": ["N5–H28", "O11–H28"], "free_energy_at_25_C_kJ_per_mol": {"ωB97M-V": 20.5, "PBE0-D3(BJ)": 15.6, "r²SCAN-D4": 7.2, "LC-ωPBE-D3(BJ)": 15.5, "ωB97M-V in C-PCM": 30.6}, "energy_without_thermal_terms_by_ωB97M-V_kJ_per_mol": -37.6, "note": "By ωB97M-V, with the thermal terms, it lies under a neighbouring minimum, and so is no barrier from that side.", "centre": "Si6", "centre's_charge": 1.96, "centre's_neighbours": [{"atoms": "Si6–N5", "group": "NH(Si), which leaves", "length_ang": 1.773, "bond_order": 0.66, "charge": -1.1, "hydrogen_bonds_accepted": 1}, {"atoms": "Si6–F7", "group": "F", "length_ang": 1.637, "bond_order": 0.6, "charge": -0.6, "hydrogen_bonds_accepted": 0, "angle_from_the_leaving_atom": 119}, {"atoms": "Si6–F8", "group": "F", "length_ang": 1.742, "bond_order": 0.47, "charge": -0.63, "hydrogen_bonds_accepted": 1, "angle_from_the_leaving_atom": 90}, {"atoms": "Si6–F9", "group": "F", "length_ang": 1.686, "bond_order": 0.51, "charge": -0.64, "hydrogen_bonds_accepted": 0, "angle_from_the_leaving_atom": 92}, {"atoms": "Si6–O13", "group": "OH", "length_ang": 1.679, "bond_order": 0.7, "charge": -0.88, "hydrogen_bonds_accepted": 1, "angle_from_the_leaving_atom": 121}], "other_changing_bonds": [{"atoms": "N5–H28", "length_ang": 1.415, "bond_order": 0.32}, {"atoms": "O11–H28", "length_ang": 1.138, "bond_order": 0.51}]}, {"point": "intermediate 3", "what": "an adduct", "molecules": "Si₂C₃H₁₂NOF₃ + 3 H₂O", "free_energy_at_25_C_kJ_per_mol": {"ωB97M-V": -22.1, "PBE0-D3(BJ)": -21.4, "r²SCAN-D4": -26.2, "LC-ωPBE-D3(BJ)": -25.3, "ωB97M-V in C-PCM": -15.4}, "energy_without_thermal_terms_by_ωB97M-V_kJ_per_mol": -82.4, "centre": "Si6", "centre's_charge": 2.0, "centre's_neighbours": [{"atoms": "Si6–N5", "group": "NH₂(Si), which leaves", "length_ang": 1.941, "bond_order": 0.46, "charge": -0.93, "hydrogen_bonds_accepted": 0}, {"atoms": "Si6–F7", "group": "F", "length_ang": 1.635, "bond_order": 0.59, "charge": -0.6, "hydrogen_bonds_accepted": 0, "angle_from_the_leaving_atom": 88}, {"atoms": "Si6–F8", "group": "F", "length_ang": 1.635, "bond_order": 0.59, "charge": -0.6, "hydrogen_bonds_accepted": 0, "angle_from_the_leaving_atom": 88}, {"atoms": "Si6–F9", "group": "F", "length_ang": 1.68, "bond_order": 0.55, "charge": -0.63, "hydrogen_bonds_accepted": 0, "angle_from_the_leaving_atom": 177}, {"atoms": "Si6–O11", "group": "OH", "length_ang": 1.641, "bond_order": 0.74, "charge": -0.9, "hydrogen_bonds_accepted": 1, "angle_from_the_leaving_atom": 88}]}, {"point": "held point 1", "what": "No lower saddle was found for this part, in which Si6–N5 breaks. In its place this is the structure relaxed with N5–Si6 held apart, from which DFT falls to the bonded side when it's let go.", "force_left_on_that_bond_eV_per_ang": 0.09, "free_energy_at_25_C_kJ_per_mol": {"ωB97M-V": 5.7, "PBE0-D3(BJ)": 6.5, "r²SCAN-D4": -1.7, "LC-ωPBE-D3(BJ)": 9.6, "ωB97M-V in C-PCM": 9.6}, "energy_without_thermal_terms_by_ωB97M-V_kJ_per_mol": -37.4, "centre": "Si6", "centre's_charge": 2.12, "centre's_neighbours": [{"atoms": "Si6–N5", "group": "NH₂(Si), which leaves", "length_ang": 3.417, "bond_order": 0.03, "charge": -1.02, "hydrogen_bonds_accepted": 0}, {"atoms": "Si6–F7", "group": "F", "length_ang": 1.596, "bond_order": 0.65, "charge": -0.58, "hydrogen_bonds_accepted": 0, "angle_from_the_leaving_atom": 173}, {"atoms": "Si6–F8", "group": "F", "length_ang": 1.589, "bond_order": 0.65, "charge": -0.57, "hydrogen_bonds_accepted": 0, "angle_from_the_leaving_atom": 69}, {"atoms": "Si6–F9", "group": "F", "length_ang": 1.587, "bond_order": 0.65, "charge": -0.57, "hydrogen_bonds_accepted": 0, "angle_from_the_leaving_atom": 77}, {"atoms": "Si6–O11", "group": "OH", "length_ang": 1.584, "bond_order": 0.85, "charge": -0.93, "hydrogen_bonds_accepted": 1, "angle_from_the_leaving_atom": 75}]}, {"point": "the products' complex", "molecules": "SiH₂O₂F₃⁻ + SiC₃H₁₂N⁺ + 2 H₂O", "free_energy_at_25_C_kJ_per_mol": {"ωB97M-V": -59.8, "PBE0-D3(BJ)": -58.9, "r²SCAN-D4": -65.4, "LC-ωPBE-D3(BJ)": -62.8, "ωB97M-V in C-PCM": -56.5}, "energy_without_thermal_terms_by_ωB97M-V_kJ_per_mol": -123.0, "centre": "Si6", "centre's_charge": 2.0, "centre's_neighbours": [{"atoms": "Si6–N5", "group": "NH₃(Si), which leaves", "length_ang": 3.922, "bond_order": 0, "charge": -0.78, "hydrogen_bonds_accepted": 0}, {"atoms": "Si6–F7", "group": "F", "length_ang": 1.687, "bond_order": 0.5, "charge": -0.65, "hydrogen_bonds_accepted": 0}, {"atoms": "Si6–F8", "group": "F", "length_ang": 1.643, "bond_order": 0.59, "charge": -0.61, "hydrogen_bonds_accepted": 0}, {"atoms": "Si6–F9", "group": "F", "length_ang": 1.715, "bond_order": 0.5, "charge": -0.66, "hydrogen_bonds_accepted": 0}, {"atoms": "Si6–O12", "group": "OH", "length_ang": 1.675, "bond_order": 0.68, "charge": -0.89, "hydrogen_bonds_accepted": 1}, {"atoms": "Si6–O13", "group": "OH", "length_ang": 1.676, "bond_order": 0.68, "charge": -0.89, "hydrogen_bonds_accepted": 1}]}], "barrier": {"at_25_C_kJ_per_mol": {"ωB97M-V": 27.8, "PBE0-D3(BJ)": 30.4, "r²SCAN-D4": 25.2, "LC-ωPBE-D3(BJ)": 34.8, "ωB97M-V in C-PCM": 37.2}, "range_over_the_methods_kJ_per_mol": 12.0, "that_range_as_percent_of_ωB97M-V's_barrier": 43, "by_ωB97M-V_it_runs": "from intermediate 3 to held point 1", "its_parts_by_ωB97M-V_kJ_per_mol": {"energy_in_a_vacuum": -4.6, "the_continuum": 49.7, "zero_point_energy": -14.1, "thermal_enthalpy": 2.3, "minus_T_times_entropy": -5.5}, "the_same_rise_by_the_structures'_B3LYP-D4_kJ_per_mol": 33.6}, "rates": [{"celsius": 25, "barrier_by_ωB97M-V_kJ_per_mol": 27.8, "log10_of_the_rate_per_second_in_pure_water": {"ωB97M-V": 7.9, "PBE0-D3(BJ)": 7.5, "r²SCAN-D4": 8.4, "LC-ωPBE-D3(BJ)": 6.7, "ωB97M-V in C-PCM": 6.3}}, {"celsius": 80, "barrier_by_ωB97M-V_kJ_per_mol": 36.2, "log10_of_the_rate_per_second_in_pure_water": {"ωB97M-V": 7.5, "PBE0-D3(BJ)": 7.0, "r²SCAN-D4": 7.8, "LC-ωPBE-D3(BJ)": 7.1, "ωB97M-V in C-PCM": 5.8}}, {"celsius": 160, "barrier_by_ωB97M-V_kJ_per_mol": 51.4, "log10_of_the_rate_per_second_in_pure_water": {"ωB97M-V": 6.8, "PBE0-D3(BJ)": 6.6, "r²SCAN-D4": 7.2, "LC-ωPBE-D3(BJ)": 6.6, "ωB97M-V in C-PCM": 5.4}}], "other_minima": [{"point": "intermediate 4", "what": "an adduct", "molecules": "Si₂C₃H₁₄NO₂F₃ + 2 H₂O", "free_energy_at_25_C_kJ_per_mol": {"ωB97M-V": -18.9, "PBE0-D3(BJ)": -11.6, "r²SCAN-D4": -23.2, "LC-ωPBE-D3(BJ)": -21.3, "ωB97M-V in C-PCM": -13.2}, "energy_without_thermal_terms_by_ωB97M-V_kJ_per_mol": -88.5, "centre": "Si6", "centre's_charge": 1.93, "centre's_neighbours": [{"atoms": "Si6–N5", "group": "NH₂(Si), which leaves", "length_ang": 1.925, "bond_order": 0.47, "charge": -0.92, "hydrogen_bonds_accepted": 0}, {"atoms": "Si6–F7", "group": "F", "length_ang": 1.694, "bond_order": 0.52, "charge": -0.64, "hydrogen_bonds_accepted": 0, "angle_from_the_leaving_atom": 88}, {"atoms": "Si6–F8", "group": "F", "length_ang": 1.675, "bond_order": 0.51, "charge": -0.63, "hydrogen_bonds_accepted": 0, "angle_from_the_leaving_atom": 95}, {"atoms": "Si6–F9", "group": "F", "length_ang": 1.697, "bond_order": 0.51, "charge": -0.65, "hydrogen_bonds_accepted": 0, "angle_from_the_leaving_atom": 91}, {"atoms": "Si6–O12", "group": "OH", "length_ang": 1.734, "bond_order": 0.58, "charge": -0.9, "hydrogen_bonds_accepted": 1, "angle_from_the_leaving_atom": 92}, {"atoms": "Si6–O13", "group": "OH₂", "length_ang": 1.909, "bond_order": 0.4, "charge": -0.69, "hydrogen_bonds_accepted": 0, "angle_from_the_leaving_atom": 176}]}], "ways_into_side_wells": [{"from": "intermediate 3", "to": "intermediate 4", "point": "saddle 4", "what": "Between the two ends of its descents, Si6–O13 forms.", "unstable_mode_per_cm": "90i", "that_mode_mostly_changes": ["Si6–O13"], "free_energy_at_25_C_kJ_per_mol": {"ωB97M-V": -4.3, "PBE0-D3(BJ)": 3.1, "r²SCAN-D4": -5.5, "LC-ωPBE-D3(BJ)": -3.4, "ωB97M-V in C-PCM": 1.4}, "energy_without_thermal_terms_by_ωB97M-V_kJ_per_mol": -63.4, "centre": "Si6", "centre's_charge": 1.98, "centre's_neighbours": [{"atoms": "Si6–N5", "group": "NH₂(Si), which leaves", "length_ang": 1.914, "bond_order": 0.48, "charge": -0.92, "hydrogen_bonds_accepted": 0}, {"atoms": "Si6–F7", "group": "F", "length_ang": 1.632, "bond_order": 0.58, "charge": -0.61, "hydrogen_bonds_accepted": 0, "angle_from_the_leaving_atom": 93}, {"atoms": "Si6–F8", "group": "F", "length_ang": 1.677, "bond_order": 0.56, "charge": -0.62, "hydrogen_bonds_accepted": 0, "angle_from_the_leaving_atom": 171}, {"atoms": "Si6–F9", "group": "F", "length_ang": 1.646, "bond_order": 0.57, "charge": -0.6, "hydrogen_bonds_accepted": 0, "angle_from_the_leaving_atom": 88}, {"atoms": "Si6–O12", "group": "OH", "length_ang": 1.682, "bond_order": 0.68, "charge": -0.88, "hydrogen_bonds_accepted": 1, "angle_from_the_leaving_atom": 87}, {"atoms": "Si6–O13", "group": "OH₂", "length_ang": 2.848, "bond_order": 0.07, "charge": -0.8, "hydrogen_bonds_accepted": 0, "angle_from_the_leaving_atom": 84}]}], "net_reaction": {"about": "That bond's reaction with the neutral reagent, between separate molecules in the continuum with no explicit water, each at 1 mol/L but for water, which is pure. Against eight measured equilibria, ωB97M-V's net reactions are 28 kJ/mol (109%) too favourable for the four in which HF replaces a borate's OH, and 6 (47%) off on average for the rest.", "smiles": "C[Si](C)(C)N[Si](F)(F)F + O >> C[Si](C)(C)N + O[Si](F)(F)F", "free_energy_at_25_C_kJ_per_mol": {"ωB97M-V": -18.8, "PBE0-D3(BJ)": -16.1, "r²SCAN-D4": -22.2, "LC-ωPBE-D3(BJ)": -13.1, "CCSD(T)": -21.3, "ωB97M-V in C-PCM": -26.0}, "energy_without_thermal_terms_by_ωB97M-V_kJ_per_mol": -0.5}, "other_saddles_or_held_points": {"about": "These are the structures' own B3LYP-D4 energies, with no thermal terms, above the reactants' complex. None is on the paths above.", "list": [{"between": ["the products' complex", "intermediate 4"], "is_a_saddle": true, "energy_kJ_per_mol": 6.4, "changing_bonds_ang": ["N–Si 3.12", "O–H 1.56"]}]}, "starts_in_the_search": 10405, "doubts": ["Some of these results are doubtful; see the notes after them."], "series": ["SiF₃ bound to N, in which what changes is the group that leaves", "SiF₃–NHSi(CH₃)₃ with each etchant"], "structures_ang": {"the separate cluster": ["C 0.979 1.943 -0.224", "Si 0.353 0.273 0.319", "C -1.317 0.399 1.140", "C 1.602 -0.570 1.416", "N 0.121 -0.733 -1.123", "Si -1.263 -1.390 -1.757", "F -0.970 -2.171 -3.116", "F -2.409 -0.329 -2.095", "F -2.012 -2.435 -0.807", "H 1.165 2.593 0.647", "H 1.925 1.844 -0.781", "H 0.248 2.445 -0.879", "H -1.234 1.020 2.047", "H -1.697 -0.590 1.446", "H -2.065 0.871 0.482", "H 2.554 -0.720 0.881", "H 1.809 0.040 2.311", "H 1.237 -1.556 1.747", "H 0.974 -0.933 -1.653"], "the reactants' complex": ["C 1.069 -2.217 -2.167", "Si -0.388 -1.286 -1.467", "C -1.246 -2.274 -0.137", "C -1.602 -0.818 -2.805", "N 0.222 0.201 -0.727", "Si 1.729 0.873 -0.654", "F 2.599 0.620 -1.967", "F 1.689 2.456 -0.443", "F 2.682 0.359 0.529", "O 1.607 1.534 3.219", "O -0.416 -0.285 2.844", "O 0.102 3.482 1.983", "O -1.625 1.531 1.165", "H 0.729 -3.193 -2.550", "H 1.836 -2.408 -1.397", "H 1.541 -1.674 -3.000", "H -1.719 -3.173 -0.568", "H -2.034 -1.678 0.351", "H -0.534 -2.602 0.637", "H -2.034 -1.717 -3.275", "H -1.111 -0.221 -3.591", "H -2.430 -0.221 -2.389", "H -0.487 0.694 -0.161", "H 2.352 1.271 2.658", "H 0.941 0.810 3.108", "H -0.945 0.283 2.233", "H -0.148 -1.044 2.306", "H 0.578 3.743 1.180", "H 0.710 2.843 2.434", "H -2.560 1.784 1.207", "H -1.106 2.327 1.447"], "saddle 1": ["C 1.629 1.145 -2.437", "Si 1.303 -0.222 -1.206", "C 2.462 -0.079 0.252", "C 1.489 -1.890 -2.025", "N -0.322 -0.054 -0.527", "Si -1.819 -0.077 -1.281", "F -1.378 -0.321 -2.835", "F -2.827 -1.328 -1.155", "F -2.675 1.268 -1.524", "O 0.322 0.453 3.165", "O -1.328 -1.646 2.467", "O -1.403 2.247 2.044", "O -2.619 0.225 0.841", "H 0.918 1.104 -3.277", "H 2.648 1.060 -2.849", "H 1.535 2.134 -1.958", "H 3.509 -0.178 -0.078", "H 2.266 -0.871 0.995", "H 2.355 0.899 0.751", "H 2.508 -2.012 -2.429", "H 0.778 -2.008 -2.858", "H 1.308 -2.704 -1.303", "H -0.320 0.061 0.484", "H -0.204 -0.359 2.962", "H 1.146 0.349 2.665", "H -1.922 -1.085 1.920", "H -1.878 -1.959 3.202", "H -0.946 2.809 1.400", "H -0.694 1.684 2.451", "H -3.586 0.301 0.867", "H -2.256 1.053 1.276"], "intermediate 1": ["C 0.586 -0.361 -2.886", "Si -0.506 -0.787 -1.432", "C -0.727 -2.638 -1.293", "C -2.172 0.044 -1.611", "N 0.172 -0.114 0.059", "Si 1.534 -0.631 0.958", "F 2.207 -1.517 -0.291", "F 2.880 0.287 1.077", "F 1.474 -1.946 1.925", "O 0.840 2.680 -0.577", "O 1.075 2.916 2.139", "O -1.341 -0.503 3.469", "O 0.966 0.326 2.488", "H 0.138 -0.738 -3.822", "H 0.704 0.730 -2.983", "H 1.586 -0.808 -2.783", "H 0.240 -3.151 -1.176", "H -1.357 -2.891 -0.424", "H -1.218 -3.037 -2.196", "H -2.824 -0.183 -0.751", "H -2.065 1.139 -1.680", "H -2.683 -0.305 -2.524", "H -0.541 0.355 0.618", "H 0.684 1.710 -0.510", "H 1.683 2.766 -1.046", "H 0.991 2.971 1.153", "H 0.314 3.402 2.492", "H -2.044 0.160 3.383", "H -1.651 -1.258 2.943", "H 0.974 1.335 2.408", "H 0.082 0.046 2.874"], "saddle 2": ["C -1.225 -0.002 -1.843", "Si -1.346 1.120 -0.352", "C -1.115 2.900 -0.887", "C -3.012 0.933 0.480", "N -0.014 0.795 0.755", "Si 0.307 -0.593 1.733", "F -0.457 -0.874 3.164", "F 1.547 0.215 2.579", "F -0.894 -1.520 0.947", "O 2.358 0.881 -0.957", "O 0.475 -3.584 -0.429", "O 1.477 -1.759 1.271", "O 3.574 -0.987 0.341", "H -1.330 -1.060 -1.559", "H -0.253 0.122 -2.348", "H -2.018 0.239 -2.571", "H -1.911 3.203 -1.587", "H -0.146 3.041 -1.394", "H -1.149 3.583 -0.022", "H -3.825 1.210 -0.213", "H -3.081 1.590 1.363", "H -3.183 -0.103 0.811", "H 0.393 1.646 1.144", "H 1.508 0.848 -0.448", "H 2.123 0.606 -1.857", "H 1.152 -2.487 0.674", "H 0.455 -4.503 -0.118", "H -0.433 -3.258 -0.306", "H 2.623 -1.376 0.851", "H 3.227 -0.214 -0.232", "H 4.172 -0.610 1.009"], "intermediate 2": ["C 2.186 -0.337 1.130", "Si 1.066 -1.419 0.102", "C 0.654 -3.017 0.980", "C 1.874 -1.795 -1.542", "N -0.404 -0.507 -0.315", "Si -1.770 -0.168 0.732", "F -2.762 -1.389 1.196", "F -2.789 0.063 -0.673", "F -0.841 -0.361 2.129", "O -0.026 3.143 1.094", "O 0.322 1.910 -1.134", "O -1.934 2.076 -2.394", "O -2.146 1.393 1.240", "H 2.435 0.591 0.589", "H 3.130 -0.864 1.351", "H 1.713 -0.063 2.085", "H 0.181 -2.833 1.957", "H 1.571 -3.608 1.148", "H -0.035 -3.627 0.373", "H 2.115 -0.869 -2.089", "H 1.214 -2.406 -2.180", "H 2.812 -2.355 -1.393", "H -0.729 -0.763 -1.251", "H -0.782 2.557 1.344", "H 0.670 2.965 1.747", "H 0.283 2.493 -0.291", "H -2.388 1.388 -1.862", "H 0.119 0.939 -0.788", "H -2.454 2.885 -2.264", "H -0.510 2.125 -1.683", "H -2.773 1.854 0.663"], "saddle 3": ["C 2.213 -0.298 1.095", "Si 1.074 -1.367 0.077", "C 0.655 -2.973 0.928", "C 1.829 -1.706 -1.598", "N -0.414 -0.433 -0.292", "Si -1.763 -0.141 0.821", "F -2.687 -1.404 1.302", "F -2.826 0.067 -0.543", "F -0.773 -0.326 2.173", "O 0.037 3.124 1.208", "O 0.277 1.890 -1.091", "O -2.096 2.202 -2.203", "O -2.137 1.409 1.346", "H 2.427 0.649 0.575", "H 3.171 -0.819 1.258", "H 1.776 -0.063 2.077", "H 0.220 -2.805 1.925", "H 1.565 -3.585 1.049", "H -0.065 -3.554 0.329", "H 2.055 -0.767 -2.130", "H 1.148 -2.302 -2.228", "H 2.770 -2.270 -1.490", "H -0.787 -0.737 -1.197", "H -0.733 2.559 1.456", "H 0.739 2.891 1.836", "H 0.289 2.464 -0.258", "H -2.491 1.429 -1.747", "H 0.020 0.847 -0.714", "H -2.164 2.004 -3.150", "H -0.552 2.143 -1.604", "H -2.780 1.874 0.791"], "intermediate 3": ["C -0.800 -3.550 0.197", "Si -0.772 -1.806 -0.442", "C 0.845 -1.354 -1.237", "C -2.207 -1.447 -1.570", "N -1.052 -0.733 1.032", "Si 0.409 -0.052 2.114", "F -0.688 0.264 3.285", "F 1.011 -1.571 2.131", "F 1.667 0.476 3.094", "O 1.439 4.061 -1.252", "O 0.703 1.050 0.933", "O 2.599 2.928 0.963", "O -0.606 2.214 -1.159", "H -0.713 -4.255 -0.646", "H -1.747 -3.763 0.720", "H 0.032 -3.739 0.892", "H 1.000 -2.016 -2.106", "H 1.697 -1.486 -0.554", "H 0.840 -0.315 -1.598", "H -3.168 -1.668 -1.078", "H -2.210 -0.388 -1.876", "H -2.139 -2.065 -2.481", "H -1.605 0.083 0.743", "H 0.659 3.454 -1.301", "H 1.064 4.946 -1.126", "H 1.446 1.703 1.058", "H -1.683 -1.248 1.659", "H 2.232 3.440 0.198", "H 2.556 3.532 1.720", "H -0.614 1.591 -1.902", "H -0.194 1.713 -0.414"], "held point 1": ["C 0.956 -2.320 1.765", "Si 1.001 -1.554 0.059", "C 2.383 -0.304 -0.114", "C 1.269 -2.918 -1.206", "N -0.494 -0.697 -0.162", "Si -0.963 1.544 2.375", "F -1.290 2.455 3.643", "F -1.917 0.287 2.557", "F 0.537 1.067 2.579", "O -1.219 1.530 -2.744", "O -1.223 2.357 1.040", "O 0.398 2.632 -0.884", "O -3.226 1.558 -0.859", "H 0.877 -1.549 2.548", "H 1.866 -2.912 1.954", "H 0.090 -2.997 1.865", "H 3.368 -0.781 0.022", "H 2.288 0.503 0.629", "H 2.372 0.149 -1.121", "H 0.465 -3.672 -1.151", "H 1.279 -2.511 -2.231", "H 2.229 -3.436 -1.038", "H -0.597 -0.101 -0.982", "H -1.450 2.101 -3.492", "H -2.019 1.520 -2.162", "H -0.526 2.453 0.278", "H -1.368 -1.193 0.005", "H 1.183 2.073 -0.772", "H -0.106 2.237 -1.646", "H -3.516 0.659 -0.640", "H -2.645 1.820 -0.116"], "the products' complex": ["C 2.842 -1.611 1.279", "Si 1.458 -1.177 0.120", "C 1.865 0.260 -0.978", "C 0.765 -2.643 -0.780", "N 0.099 -0.600 1.234", "Si -2.946 0.352 -1.046", "F -1.385 0.194 -1.666", "F -3.566 -0.267 -2.436", "F -4.539 0.502 -0.429", "O -0.293 3.173 -0.492", "O 0.398 2.130 1.936", "O -2.531 -0.707 0.183", "O -2.719 2.009 -0.949", "H 3.145 -0.736 1.877", "H 2.549 -2.419 1.968", "H 3.720 -1.952 0.706", "H 2.667 -0.027 -1.678", "H 2.217 1.121 -0.388", "H 0.985 0.566 -1.562", "H -0.094 -2.353 -1.404", "H 1.536 -3.079 -1.436", "H 0.438 -3.423 -0.073", "H -0.849 -0.643 0.797", "H 1.319 2.373 2.114", "H 0.319 2.802 -1.146", "H 0.240 0.392 1.545", "H 0.185 2.550 1.063", "H -3.230 -0.866 0.833", "H -1.165 2.751 -0.695", "H -3.473 2.497 -0.584", "H 0.041 -1.169 2.087"], "intermediate 4": ["C -2.907 2.348 0.431", "Si -1.796 1.000 -0.219", "C -0.570 1.680 -1.438", "C -2.790 -0.440 -0.842", "N -0.866 0.423 1.253", "Si 0.501 -0.929 1.167", "F -0.681 -2.084 1.538", "F 0.292 -1.241 -0.466", "F 0.827 -0.747 2.823", "O 3.234 -2.538 -0.960", "O 3.157 0.116 -1.468", "O 1.709 0.247 0.760", "O 1.774 -2.352 1.175", "H -3.523 2.760 -0.386", "H -3.588 1.964 1.208", "H -2.321 3.175 0.865", "H 0.072 2.439 -0.963", "H 0.071 0.892 -1.855", "H -1.112 2.167 -2.266", "H -3.420 -0.855 -0.038", "H -3.457 -0.104 -1.653", "H -2.145 -1.241 -1.229", "H -1.551 0.106 1.949", "H 4.146 -2.818 -0.787", "H 2.377 -2.437 0.356", "H 3.295 -1.591 -1.257", "H 2.588 0.228 -0.655", "H 2.186 0.598 1.524", "H 2.586 0.357 -2.213", "H 2.343 -2.370 1.961", "H -0.430 1.246 1.685"], "saddle 4": ["C -1.498 -2.726 0.064", "Si -0.495 -1.429 -0.807", "C -1.471 -0.404 -2.010", "C 1.013 -2.167 -1.614", "N 0.200 -0.263 0.435", "Si -0.778 0.414 1.934", "F -0.777 -1.027 2.701", "F -1.654 1.235 3.104", "F -2.126 0.369 0.990", "O 2.961 1.955 1.110", "O 1.326 2.126 -1.060", "O 0.630 1.227 2.363", "O -0.925 2.807 0.399", "H -2.385 -2.300 0.556", "H -0.896 -3.253 0.821", "H -1.838 -3.469 -0.676", "H -2.357 0.044 -1.539", "H -0.849 0.405 -2.427", "H -1.804 -1.039 -2.848", "H 1.628 -2.716 -0.882", "H 1.639 -1.386 -2.074", "H 0.714 -2.874 -2.405", "H 0.547 0.543 -0.110", "H 3.570 1.202 1.089", "H 2.067 2.147 -0.406", "H -0.164 2.697 -0.214", "H 2.169 1.633 1.605", "H 0.520 1.827 3.116", "H 1.676 2.482 -1.890", "H -1.704 2.615 -0.142", "H 1.060 -0.674 0.818"]}, "notes_on_the_results": {"doubts": ["The highest point of the climb is held point 1, and no saddle, so the barrier is only a rough one."]}, "run_times": ["search by a learned potential (OrbMol-v2) plus a model of solvation (31 atoms): 1,075 s on 32 vCPUs (AMD EPYC).", "convergence of saddles, with the descents to their ends, by B3LYP-D4 in C-PCM water, in PySCF, 6 runs (31 atoms): 575 to 974 s each on 8 vCPUs (AMD EPYC, Intel Xeon).", "relaxation of the lowest candidates by B3LYP-D4 in C-PCM water, in PySCF, 7 runs (19 to 31 atoms): 197 to 674 s each on 8 vCPUs (AMD EPYC, Intel Xeon).", "vibrations by B3LYP-D4 in C-PCM water, in PySCF, 11 runs (31 atoms): 583 to 1,213 s each on 32 vCPUs (AMD EPYC, Intel Xeon).", "def2-TZVPD single points in PySCF, in four functionals in SMD water, and in ωB97M-V also in C-PCM and a vacuum, 13 runs (31 atoms): 510 to 1,006 s each on 8 vCPUs (AMD EPYC, Intel Xeon).", "search by a learned potential (OrbMol-v2) plus a model of solvation, 5 runs (12 to 31 atoms): 29 to 1,174 s each on 16 vCPUs (AMD EPYC, Intel Xeon).", "relaxed scan of a bond by B3LYP-D4 in C-PCM water, in PySCF (31 atoms): 766 s on 8 vCPUs (AMD EPYC).", "vibrations by B3LYP-D4 in C-PCM water, in PySCF (19 atoms): 303 s on 16 vCPUs (Intel Xeon).", "relaxation of the lowest candidates by B3LYP-D4 in C-PCM water, in PySCF, 4 runs (3 to 16 atoms): 16 to 133 s each on 4 vCPUs (AMD EPYC).", "vibrations by B3LYP-D4 in C-PCM water, in PySCF, 4 runs (3 to 16 atoms): 7 to 258 s each on 4 vCPUs (AMD EPYC, Intel Xeon).", "search by a learned potential (OrbMol-v2) plus a model of solvation, 2 runs (3 to 6 atoms): 10 to 93 s each on 4 vCPUs (AMD EPYC).", "def2-TZVPD single points in PySCF, in four functionals in SMD water, and in ωB97M-V also in C-PCM and a vacuum, 5 runs (3 to 19 atoms): 18 to 369 s each on 4 vCPUs (AMD EPYC)."]}